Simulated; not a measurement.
{"formula": "CdSe", "space_group": "P6_3mc", "property": "shifts of the vibrations at Γ with pressure", "method": {"name": "harmonic modes at Γ, from force constants by displacements in r²SCAN+rVV10, in cells with 2% less and more volume, with the shape and atoms relaxed", "program": "The DFT code, with our own scripts for the modes and their slopes", "known_error": "In our tests on 14 insulators without moments, half of 62 measured slopes, all under 10 cm⁻¹ per GPa, were met within 0.4, and nine in ten within 1.1."}, "notes": ["A Grüneisen parameter is −d ln ν/d ln V, and a slope is that times the frequency over the bulk modulus, both at zero pressure and 0 K.", "Under 50 cm⁻¹ neither a Grüneisen parameter nor a slope counts as a value, since a small error in the forces can change them much.", "In our tests, two codes' Grüneisen parameters differed by up to 0.15 for lines above 170 cm⁻¹, and mostly by up to 0.4 for those from 90 to 150, and none under 90 was compared. For a line near 90 cm⁻¹ that pressure softens fast, they were −5.9 and −4.4.", "Polar modes are taken at their transverse frequencies."], "caution": "The crystal's structure or ground state is in some doubt; see the notes after the results.", "values": {"highest_mode_slope_cm-1_per_GPa": 5.7, "highest_mode_gruneisen_parameter": 1.64, "least_gruneisen_parameter_of_modes_from_50_cm-1": 0.7, "modes": [{"frequency_cm-1": 32, "symmetry": "E2", "allowed_in": "Raman", "gruneisen_parameter": null, "slope_cm-1_per_GPa": null, "kinetic_energy_and_motion": "Cd 65%, Se 35%"}, {"frequency_cm-1": 123, "symmetry": "B1", "allowed_in": "neither Raman nor infrared", "gruneisen_parameter": 0.7, "slope_cm-1_per_GPa": 1.5, "kinetic_energy_and_motion": "Cd 85%"}, {"frequency_cm-1": 165, "symmetry": "A1", "allowed_in": "Raman and infrared", "gruneisen_parameter": 1.9, "slope_cm-1_per_GPa": 5.7, "kinetic_energy_and_motion": "Se 59%, Cd 41%; stretches Cd–Se"}, {"frequency_cm-1": 170, "symmetry": "E1", "allowed_in": "Raman and infrared", "gruneisen_parameter": 1.77, "slope_cm-1_per_GPa": 5.6, "kinetic_energy_and_motion": "Se 59%, Cd 41%; stretches Cd–Se"}, {"frequency_cm-1": 173, "symmetry": "E2", "allowed_in": "Raman", "gruneisen_parameter": 1.93, "slope_cm-1_per_GPa": 6.2, "kinetic_energy_and_motion": "Se 65%, Cd 35%; stretches Cd–Se"}, {"frequency_cm-1": 188, "symmetry": "B1", "allowed_in": "neither Raman nor infrared", "gruneisen_parameter": 1.64, "slope_cm-1_per_GPa": 5.7, "kinetic_energy_and_motion": "Se 85%"}], "bulk_modulus_GPa": 54, "percent_change_of_axes_for_1_percent_of_volume": {"a": 0.34, "c": 0.33}}, "measured": ["Measured: bulk modulus 55 GPa.", "Measured: bulk modulus 53 GPa (wurtzite)."], "structure": {"cell": {"a": 4.317, "c": 7.041}, "sites": [["Cd", "2b", "1/3", "2/3", 0], ["Se", "2b", "1/3", "2/3", 0.3759]], "relaxed_in": "r²SCAN+rVV10", "starting_structure": "a measured one from the Crystallography Open Database"}, "ground_state": {"method": "r²SCAN+rVV10", "program": "dft", "energy_above_hull_meV_per_atom": 0, "magnetic_order": "none"}, "notes_on_the_results": {"notes": ["A separate calculation of its harmonic spectrum, by frozen waves, found no imaginary mode at its own wavevectors.", "The remaining notes are on the crystal's structure and ground state.", "At its size, the gap in r²SCAN+rVV10 is typically 20 to 40% too narrow, by our tests, and can be under half the real one."]}, "run_times": {"this_property": ["r²SCAN+rVV10 relaxation in a fixed cell, 5 runs (4 atoms, 486 k-points): from 29 s (1 step) to 93 s (2 steps) on 4 vCPUs, summing to 5.1 min.", "r²SCAN+rVV10 finite-difference Γ-point phonons with their ground state, 4 runs (4 atoms): from 18 s (245 k-points) to 38 s (1,008 k-points) on 16 vCPUs (AMD EPYC), summing to 1.9 min.", "Together these used 52 vCPU-minutes."]}}